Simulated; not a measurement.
{"formula": "La3N2", "space_group": "R-3m", "property": "plasma frequency and Fermi velocity", "method": {"name": "r²SCAN+rVV10", "program": "The DFT code and BoltzTraP2 26.3.1", "known_error": "In our tests on 28 metals, its plasma frequencies missed the measured ones by 13% in the median and were mostly too high, most of all in the magnets Fe and FeSn, at 1.7 and 2.6 times the measured."}, "notes": ["BoltzTraP2 interpolated the bands from 515 irreducible k-points. The sums over the Fermi surface are at 300 K, without spin–orbit coupling. The plasma frequency is Drude's, unscreened. All electrons are taken to have one mean free path λ, which isn't calculated. Correlations that make electrons heavier are left out."], "caution": "The crystal's structure or ground state is in some doubt; see the notes after the results.", "structure": {"cell": {"a": 3.68, "c": 29.122}, "sites": [["La", "3a", 0, 0, 0], ["La", "6c", 0, 0, 0.2329], ["N", "6c", 0, 0, 0.3902]], "relaxed_in": "r²SCAN+rVV10", "starting_structure": "a calculated one from the Alexandria database"}, "values": {"plasma_frequency_eV": 3.2, "rms_fermi_velocity_1e5_m_per_s": 3.78, "resistivity_times_mean_free_path_1e-16_ohm_m2": 19.2, "lowest_plasma_frequency_eV": 2.52, "highest_plasma_frequency_eV": 3.49, "resistivity_times_mean_free_path_along_best_axis_1e-16_ohm_m2": 16.5, "resistivity_times_mean_free_path_along_worst_axis_1e-16_ohm_m2": 28.2}, "ground_state": {"method": "r²SCAN+rVV10", "program": "dft", "energy_above_hull_meV_per_atom": 9, "magnetic_order": "none"}, "notes_on_the_results": {"notes": ["The plasma frequency is 3.49 eV in the ab plane and 2.52 along c, with a root mean square of 3.20. On their own k-mesh, these sums have 0.63 states per eV and atom at the Fermi level.", "The resistivity times λ is 16.5 × 10⁻¹⁶ Ω m² in the ab plane and 28.2 along c, with a harmonic mean of 19.2.", "The remaining notes are on the crystal's structure and ground state.", "Another structure of this formula, one from OQMD in space group P-3m1, lies 5 meV per atom below the crystal."]}, "run_times": {"this_property": ["r²SCAN+rVV10 single point with band energies, 2 runs (5 atoms, 432 k-points): 11 s (bands at 88 k-points) and 12 s (bands at 198 k-points) on 4 vCPUs (AMD EPYC).", "r²SCAN+rVV10 single point with band energies, 3 runs (5 atoms, 432 k-points): from 5 s to 9 s (both of those: bands at 320 k-points) on 16 vCPUs, summing to 20 s.", "BoltzTraP2, band interpolation and Boltzmann transport, 3 runs (5 atoms, 3 bands): from 4 s (88 irreducible k-points) to 5 s (515 irreducible k-points) on 4 vCPUs (AMD EPYC), summing to 13 s.", "Together these used 7.7 vCPU-minutes."]}}